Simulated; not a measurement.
{"formula": "K2PdCl4", "space_group": "P4/mmm", "property": "surface energy and band edges", "of": {"face": "(1 0 0)", "termination": "half a plane of K, with 2 Cl at 1.86 Å beneath it as cut"}, "method": {"name": "r²SCAN+rVV10 on a slab, with HSE06 for the band edges that are marked so", "program": "dft", "known_error": "In our tests on ten faces, ionisation energies were on average 0.4 eV off in HSE06 and 0.8 in r²SCAN, and up to 1.1 and 1.7 too low (MgO), and seven faces' affinities 0.3 and 0.4 eV off on average, and up to 0.9 and 1.2; the surface energy is untested."}, "notes": ["The cut leaves half of one plane on each side, and a face that ends in a whole plane can have very different values.", "The cut breaks 14.3 K–Cl (3.19 Å) bonds per nm², for the two new faces together.", "The slab is bare and stoichiometric. A learned potential (PET-OMat) chose its cut and starting positions, from which r²SCAN+rVV10 relaxed it, with its middle held. A reconstruction may have been missed.", "The remaining notes are on the crystal's structure and ground state.", "In our tests on compounds of Rh, Ir, Pd, Pt or Au with oxygen or a halogen, the gap in r²SCAN+rVV10 was typically 30 to 50% narrower than HSE06's, which may itself be too wide."], "values": {"surface_energy_J_per_m2": 0.27, "ionisation_energy_eV": 4.73, "electron_affinity_eV": 3.09, "ionisation_energy_hse06_eV": 5.67, "electron_affinity_hse06_eV": 2.59, "gap_at_face_eV": 1.64, "tensile_surface_stress_averaged_over_directions_N_per_m": -0.1, "outer_atoms_move_out_from_slab_middle_A": {"K": -0.44}}, "structure": {"cell": {"a": 7.002, "c": 4.008}, "sites": [["K", "2e", 0, 0.5, 0.5], ["Pd", "1a", 0, 0, 0], ["Cl", "4j", 0.2339, 0.2339, 0]], "relaxed_in": "r²SCAN+rVV10", "starting_structure": "a measured one from the Crystallography Open Database", "slab": {"atoms": 42, "thickness_A": 21.0, "surface_cell": {"a": 7.0, "b": 8.02, "gamma": 90.0}}}, "ground_state": {"method": "r²SCAN+rVV10", "program": "dft", "energy_above_hull_meV_per_atom": 0, "magnetic_order": "none"}, "run_times": {"this_property": ["The learned potential PET-OMat, first guess at the structure, which DFT may not use (7 atoms): 7 s on 4 vCPUs (AMD EPYC).", "The learned potential PET-OMat, screening and relaxations of candidate slabs, 3 runs (at most 128 atoms): from 44 s (1 face) to 3.2 min (11 faces) on 16 vCPUs, summing to 4.9 min.", "r²SCAN+rVV10 relaxation in a fixed cell, 6 runs (cell with vacuum): from 13 s (28 atoms, 6 k-points, 4 steps) to 27 s (70 atoms, 4 k-points, 2 steps) on 16 vCPUs, summing to 1.8 min.", "r²SCAN+rVV10 single point, 6 runs (cell with vacuum): from 12 s (42 atoms, 4 k-points) to 23 s (70 atoms, 9 k-points) on 16 vCPUs (AMD EPYC), summing to 92 s.", "r²SCAN+rVV10 single point, 6 runs: from 9 s (7 atoms, 72 k-points) to 36 s (28 atoms, 9 k-points, cell with vacuum) on 4 vCPUs (Intel Xeon), summing to 2.1 min.", "r²SCAN+rVV10 single point with band energies, 3 runs (9 k-points, cell with vacuum): from 27 s (42 atoms, bands at 16 k-points) to 81 s (70 atoms, bands at 14 k-points) on 16 vCPUs, summing to 2.3 min.", "r²SCAN+rVV10 single point with band energies, 2 runs (7 atoms, bands at 1 k-point): 6 s (54 k-points) and 6 s (45 k-points) on 4 vCPUs (Intel Xeon).", "HSE06 single point with band energies (7 atoms, 54 k-points, bands at 3 k-points): 11 s on 16 vCPUs (AMD EPYC).", "HSE06 single point, 3 runs (4 k-points, cell with vacuum): from 29 s (28 atoms) to 69 s (42 atoms) on 16 vCPUs, summing to 2.2 min.", "Together these used 3.6 vCPU-hours.", "These runs were for 3 cuts of its faces together."]}}